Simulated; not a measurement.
{"formula": "Li2Ni3SbO8", "space_group": "R-3", "property": "magnetic ground state among collinear orders", "method": {"name": "r²SCAN+U (U = 2.4 eV on Ni)", "program": "dft", "known_error": "On oxides and halides with a U in our tests, it told rightly whether a magnet has a net moment or is an antiferromagnet in 158 of 184, missed measured ordered moments by 0.3 μB on average, and gave an order to 10 of 11 that really have none. Its competing phases and elements may have used any of our builds. Put on one zero, their energies agreed within 0.13 meV per atom in nine of ten, but about one magnetic run in fifty ended in another state."}, "notes": ["The moments are spins alone, and a site's is that within a sphere whose radius is about 0.4 of its atom's shortest bond.", "A label such as O1 counts that element's sites, in the structure's order.", "The values with spin–orbit coupling rest on a further run, with no atom moved and the spins started along c. All the others leave it out.", "In our tests on oxides, the gap in r²SCAN with a U missed measured ones by 0.5 eV on average, and was about as often too wide as too narrow."], "caution": "Some of these results are doubtful; see the notes after them.", "values": {"magnetic_order": "ferromagnetic", "kind_of_order_is_decided_in_this_method": true, "net_moment_μB_per_formula_unit": 3.0, "magnetisation_T": 0.25, "site_moments_μB": {"Ni": 0.99, "O1": -0.14, "O2": 0.03}, "with_spin_orbit": {"sizes_of_spin_moments_μB": {"Ni": 0.98}, "net_spin_moment_μB_per_formula_unit": 3.0}, "without_it_on_the_same_k_points": {"sizes_of_spin_moments_μB": {"Ni": 0.99}, "net_spin_moment_μB_per_formula_unit": 3.0}, "list_of_orders": [{"order": "parallel spins", "energy_meV_per_magnetic_atom": 0}, {"order": "spins opposed in 2/3 of the Ni–Ni pairs at 2.90 Å, 2/3 at 5.02 Å and 2/3 at 5.17 Å", "energy_meV_per_magnetic_atom": 2.0}, {"order": "spins opposed in none of the Ni–Ni pairs at 2.90 Å, none at 5.02 Å and all at 5.17 Å", "energy_meV_per_magnetic_atom": 3.3}, {"order": "spins opposed in 1/3 of the Ni–Ni pairs at 2.90 Å, 2/3 at 5.02 Å and 1/3 at 5.17 Å", "energy_meV_per_magnetic_atom": 3.7}]}, "structure": {"cell": {"a": 5.8, "c": 14.688}, "sites": [["Li", "6c", 0, 0, 0.3718], ["Ni", "9d", 0.5, 0, 0.5], ["Sb", "3a", 0, 0, 0], ["O", "6c", 0, 0, 0.2278], ["O", "18f", 0.0263, 0.4843, 0.7512]], "relaxed_in": "r²SCAN+U (U = 2.4 eV on Ni)", "starting_structure": "a calculated one from the Alexandria database"}, "ground_state": {"method": "r²SCAN+U", "program": "dft", "energy_above_hull_meV_per_atom": 7}, "notes_on_the_results": {"notes": ["By their coarse meshes of k-points, the list's energies can be several meV off.", "This is the lowest state found from eight collinear starts. The list's distances and energies, per Ni, are from rougher runs with fewer k-points, on the structure relaxed from parallel spins. With the two compared states relaxed and with the full k-points, the best other state lies 1.9 meV per Ni higher. The list leaves out further states, from +4.3 up.", "The electrons with a U may settle in several states, and this is the lowest that a search found in this cell."]}}